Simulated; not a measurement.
{"formula": "Ba3PaO6", "space_group": "R-3", "property": "relaxed structure and formation energy", "method": {"name": "r²SCAN", "program": "dft", "known_error": "On compounds of Pa to Cm in our tests, with or without rVV10, it missed over 50 measured formation enthalpies by 0.07 to 0.08 eV per atom and 147 volumes by 2.2% on average. Its competing phases and elements may have used any of our builds. Put on one zero, their energies agreed within 0.13 meV per atom in nine of ten, but about one magnetic run in fifty ended in another state."}, "notes": ["A learned potential took the relaxation's first steps, and DFT finished it. No distortion of lower symmetry was looked for, except any that an order of spins or orbitals brings, so the crystal may be unstable against one.", "The values with spin–orbit coupling rest on a further run, with no atom moved and the spins started along c. All the others leave it out. With Pa to Cm we haven't tested the coupling's effect on the formation energy against measurement, and it can differ much between functionals and between programs.", "The hull is built from a list of measured and predicted phases of these elements, in the same method. Most of those were relaxed by a learned potential and then loosely by DFT, which in a few left the potential's cell as it was.", "In our tests the cohesive energies of Th to Cm missed by up to 1 eV per atom.", "The states at the Fermi level are averaged over about 0.1 eV.", "A label such as Pa1 counts that element's sites, in the structure's order.", "The formation energy is relative to bcc Ba, tetragonal Pa and O₂ molecules.", "Few compounds of Pa have been made, so a missing competing phase is likelier than usual.", "Protactinium has no stable isotope, so this crystal is radioactive.", "Its two gaps alone don't show whether spin–orbit coupling has inverted the bands.", "Without a U, r²SCAN can turn an insulating oxide or halide with moments into a metal.", "r²SCAN can give a metal moments that are too large, or that the real one lacks, and can choose the wrong order."], "caution": "Some of these results are doubtful; see the notes after them.", "values": {"formation_energy_eV_per_atom": -3.131, "energy_above_hull_meV_per_atom": 74, "cohesive_energy_eV_per_atom": 6.08, "band_gap_eV": 0.0, "states_at_fermi_level_per_eV_per_atom": 0.44, "unenhanced_sommerfeld_coefficient_mJ_per_K2_per_mol_of_atoms": 1.05, "density_g_per_cm3": 5.95, "volume_Å3_per_atom": 20.63, "magnetic_order": "ferromagnetic", "kind_of_order_is_decided_in_this_method": false, "net_moment_μB_per_formula_unit": 1.0, "formation_energy_with_spin_orbit_eV_per_atom": -3.167, "band_gap_with_spin_orbit_eV": 0.16, "dimensions_of_bonding": 3, "is_polar": false, "nearest_neighbours_Å": {"Pa–O": 2.15, "Ba–O": 2.63}, "neighbours": {"Ba": "6 O at 2.63 to 2.80 Å", "Pa1": "6 O at 2.15 Å [PaO₆ octahedron, angles 84 to 96°]", "Pa2": "6 O at 2.16 Å [PaO₆ octahedron, angles 84 to 96°]", "O1": "1 Pa at 2.15 Å and 3 Ba (1 at 2.63, 1 at 2.69 and 1 at 2.73 Å)", "O2": "1 Pa at 2.16 Å and 3 Ba (1 at 2.63, 1 at 2.68 and 1 at 2.80 Å)"}, "shortest_distances_of_other_pairs_Å": {"Ba–Pa": 3.81, "Ba–Ba": 3.87}, "lowest_mixture_of_other_formulas": [{"formula": "Ba4Pa2O9", "space_group": "P2_1/c", "share_of_atoms": 0.75, "formation_energy_eV_per_atom": -3.489, "structure_is_by_analogy": true}, {"formula": "BaO2", "space_group": "I4/mmm", "share_of_atoms": 0.15, "formation_energy_eV_per_atom": -2.087, "structure_is_from": "the Materials Project"}, {"formula": "BaO", "space_group": "Fm-3m", "share_of_atoms": 0.1, "formation_energy_eV_per_atom": -2.759, "structure_is_from": "the Materials Project"}], "energy_above_that_mixture_meV_per_atom": 74}, "structure": {"cell": {"a": 10.623, "c": 12.664}, "sites": [["Ba", "18f", 0.034, 0.2667, 0.215], ["Pa", "3a", 0, 0, 0], ["Pa", "3b", 0, 0, 0.5], ["O", "18f", 0.0237, 0.1678, 0.8927], ["O", "18f", 0.0269, 0.1868, 0.4123]], "relaxed_in": "r²SCAN", "before_relaxation": {"source": "a calculated one from the Alexandria database", "space_group": "R-3", "cell": {"a": 10.731, "c": 12.787}, "sites": [["Ba", "18f", 0.0343, 0.2661, 0.2144], ["Pa", "3a", 0, 0, 0], ["Pa", "3b", 0, 0, 0.5], ["O", "18f", 0.0241, 0.1684, 0.8936], ["O", "18f", 0.0283, 0.1863, 0.4123]]}}, "notes_on_the_results": {"notes": ["Through its 6 O, Ba shares edges with 4 Ba and 2 Pa, and corners with 4 Ba (Ba–O–Ba 113 to 117°) and 2 Pa. Through its 6 O, each Pa shares edges with 6 Ba, and corners with 6 Ba.", "Learned potentials relaxed some other structures of this formula and put them higher, and DFT didn't calculate them. The nearest is in space group Fm-3m, and is estimated to lie about 110 meV per atom higher.", "The relaxed crystal is itself among the listed phases, one from Alexandria.", "The magnetic order is undecided, since a rougher run with opposed spins, which are slight within the atomic spheres, ended near or below parallel spins and wasn't followed up."]}, "run_times": {"relaxation_and_ground_state": ["The learned potential PET-MAD, first guess at the structure, which DFT may not use (20 atoms): 13 s on 4 vCPUs (AMD EPYC).", "r²SCAN single point, 2 runs (20 atoms): 10 s (54 k-points, light settings) and 34 s (3×3×3 k-mesh, spin-polarised) on 4 vCPUs.", "r²SCAN single point, 9 runs: from 7 s (20 atoms, 54 k-points, spin-polarised, light settings) to 28 s (40 atoms, 32 k-points, spin-polarised, light settings) on 16 vCPUs (AMD EPYC), summing to 2.4 min.", "r²SCAN relaxation, 2 runs (20 atoms, 108 k-points): 16 s (6 steps) and 24 s (spin-polarised, 5 steps) on 16 vCPUs (AMD EPYC).", "r²SCAN single point with band energies, 2 runs (20 atoms, 250 k-points, spin-polarised): 28 s (bands at 22 k-points) and 55 s (bands at 112 k-points) on 16 vCPUs (AMD EPYC).", "r²SCAN single point with density of states (20 atoms, 54 k-points, 432-point k-mesh for the density of states, spin-polarised): 24 s on 16 vCPUs (AMD EPYC).", "r²SCAN+SOC single point with density of states (20 atoms, 54 k-points, 432-point k-mesh for the density of states): 6.5 min on 16 vCPUs (Intel Xeon).", "r²SCAN+SOC single point with band energies, 2 runs (20 atoms, 54 k-points): 32 s (with a search for the band edges over many further k-points) and 40 s (bands at 11 k-points) on 16 vCPUs (AMD EPYC).", "Together these used 3.4 vCPU-hours."]}}